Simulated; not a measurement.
{"formula": "CsCdAuS2", "space_group": "Cmme", "property": "relaxed structure and ground state", "method": {"name": "vdW-DF-cx", "program": "VASP 6.6.1", "in_general": "The crystal is relaxed with density functional theory in VASP, a plane-wave PAW code, using vdW-DF-cx, a nonlocal van der Waals functional, with spin. DFT starts from a learned potential's guess (PET-MAD or PET-OMat) where that lies near the starting structure, and from the starting structure too where the guess goes far. A few collinear magnetic orders are tried wherever a moment survives, and the relaxation keeps the starting symmetry unless such an order lowers it. All this is at 0 K, for perfectly ordered crystals, without zero-point energy, spin–orbit coupling or a Hubbard U. VASP gives the energies, forces and stresses, and our own optimiser moves the atoms and the cell, with the stress corrected for the finite cutoff."}, "values": {"volume_Å3_per_atom": 27.29, "density_g_per_cm3": 6.16, "formation_energy_eV_per_atom": -0.76, "band_gap_eV": 2.13, "least_direct_gap_eV": 2.34, "magnetic_order": "none"}, "structure": {"cell": {"a": 6.506, "b": 13.833, "c": 6.065}, "sites": [["Cs", "4g", 0, 0.25, 0.2693], ["Cd", "4a", 0.25, 0, 0], ["Au", "4d", 0, 0, 0.5], ["S", "8m", 0, 0.1115, 0.7869]], "relaxed_in": "vdW-DF-cx", "starting_structure": "a measured one from the Crystallography Open Database", "before_relaxation": {"space_group": "Cmme", "cell": {"a": 6.583, "b": 14.055, "c": 6.037}, "sites": [["Cs", "4g", 0, 0.25, 0.2719], ["Cd", "4a", 0.25, 0, 0], ["Au", "4d", 0, 0, 0.5], ["S", "8m", 0, 0.1087, 0.7881]]}}, "measured": ["Measured at an unlisted temperature: a = 6.583 Å, b = 14.055 Å and c = 6.037 Å (Chemistry - A European Journal, 1998; COD 1510375). The relaxed volume is 2.3% smaller. In the measured cell, the relaxed fractional coordinates put every atom within 0.04 Å of its measured place."], "notes_on_the_results": {"notes": ["Relaxed CsCdAuS₂: space group Cmme, 10 atoms in the primitive cell, 27.29 Å³ per atom, 6.16 g/cm³", "Neighbours: Cs has 8 S (2 at 3.50, 2 at 3.68 and 4 at 3.79 Å) and 2 Au at 3.73 Å [CsS₈ cube]. Cd has 4 S at 2.59 Å [CdS₄ tetrahedron, angles 102 to 120°]. Au has 2 S at 2.33 Å (180° apart). S has 1 Au at 2.33 Å, 2 Cd at 2.59 Å and 4 Cs (1 at 3.50, 1 at 3.68 and 2 at 3.79 Å). The shortest Cd–Cd distance is 3.25 Å, Au–Au 3.25 Å and Cd–Au 3.44 Å.", "Formation energy: −0.760 eV per atom, from bcc Cs (space group Im-3m), hcp Cd (space group P6_3/mmc), fcc Au (space group Fm-3m) and orthorhombic S₈ (space group Fddd).", "Magnetism: no moments survive from a start with parallel spins.", "Band gap (vdW-DF-cx): 2.13 eV, indirect, from the zone-boundary point k = (0, 0, 0.5) to a point near k = (0, 0, 0.13). The least direct gap is 2.34 eV, at a point near k = (0, 0, 0.13). Here k is in the reciprocal axes of the conventional cell."]}, "run_times": {"this_calculation": ["VASP, vdW-DF-cx single point, 2 runs (10 atoms): 63 s (16 k-points, spin-polarised, light settings) and 82 s (96 k-points) on 16 vCPUs (AMD EPYC).", "The learned potential PET-OMat, finite-difference Hessian to precondition DFT's relaxation (10 atoms): 7 s on 4 vCPUs (Intel Xeon).", "VASP, vdW-DF-cx relaxation (10 atoms, 16 k-points, 4 steps): 2.4 min on 16 vCPUs (Intel Xeon).", "VASP, vdW-DF-cx single point with band energies (10 atoms, 36 k-points, bands at 113 k-points): 3.7 min on 16 vCPUs (Intel Xeon).", "Together these used 2.3 vCPU-hours."]}}